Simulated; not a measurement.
{"series": "A free film of a compound in the phase monoclinic (P2₁/c) with (110) faces, 8 layers of cations thick, at its crystal's own lattice, bare", "what_changes": "the compound", "about": "These values are gathered from the members' own records, and the series may have further members that aren't given here. A pair of members is compared in the methods that have both. The methods disagree on it if two put it in opposite orders, each by more than any stated margin, and it's otherwise too close to tell if one is within that margin. Signs are counted likewise. A percentage is null where the mean size is within the margin. Agreement between methods doesn't show that they're right.", "quantities": [{"quantity": "the mean surface energy of its two faces, in J/m²", "methods_and_checks": ["Single points, in VASP unless another code is named, on r²SCAN+rVV10 structures that the learned potential PET-MAD searched, at 0 K with static nuclei. One-shot HSE06 is HSE06's energy and levels on r²SCAN+rVV10's orbitals, without self-consistency. r²SCAN+rVV10's bare surface energies, as means over Wulff shapes, against 17 measured on oxides, nearly all by calorimetry on powders: 28% off on average (our mark is 25%), and 7 are too large in size; the changes between them are 79% off (mark 50%), and 37 of 49 go the right way. This missed our marks. The measurements disagree too: monoclinic ZrO2 has 3.45 J/m² by its heat of solution (Radha et al., 2009), and 1.93 by that of adsorbing water (Drazin and Castro, 2015). r²SCAN+rVV10's shifts of the outer atoms, against 18 from diffraction on TiO2, Al2O3, MgO and ZnO: 64% off on average (our mark is 40%), and 12 are too large in size; 16 of 18 have the right sign. This missed our marks. A search with twice the effort, from another seed, found a lower form, by over 0.02 J/m², in 0 of 40 bare films that keep their phase. The largest gain was 0.00 J/m², or 0% of their mean surface energy. The records give the forms so found, but a film with no such start may have missed as much."], "members": [{"member": "HfO2", "r²SCAN+rVV10": 1.9, "r²SCAN": 1.663, "PBEsol": 1.53, "LDA": 1.719, "one-shot HSE06": 1.516, "HSE06": 1.51}, {"member": "ZrO2", "r²SCAN+rVV10": 1.712, "r²SCAN": 1.492, "PBEsol": 1.373, "LDA": 1.563, "one-shot HSE06": 1.373, "HSE06": 1.371}, {"member": "Hf0.5Zr0.5O2", "r²SCAN+rVV10": 1.804, "r²SCAN": 1.576, "PBEsol": 1.45, "LDA": 1.639, "one-shot HSE06": 1.443, "HSE06": 1.439}], "agreement": {"margin": 0.02, "all methods": {"on_each_member's_sign": {"agree": 3, "disagree": 0}, "on_each_pair's_order": {"agree": 3, "disagree": 0}}, "r²SCAN against r²SCAN+rVV10": {"on_each_member's_sign": {"agree": 3, "disagree": 0}, "on_each_pair's_order": {"agree": 3, "disagree": 0}, "mean_difference": -0.228, "mean_absolute_difference_as_percent_of_the_mean_size": 12.6, "mean_absolute_difference_in_changes_between_members_as_percent_of_their_mean_size": 9.0}, "PBEsol against r²SCAN+rVV10": {"on_each_member's_sign": {"agree": 3, "disagree": 0}, "on_each_pair's_order": {"agree": 3, "disagree": 0}, "mean_difference": -0.354, "mean_absolute_difference_as_percent_of_the_mean_size": 19.6, "mean_absolute_difference_in_changes_between_members_as_percent_of_their_mean_size": 16.5}, "LDA against r²SCAN+rVV10": {"on_each_member's_sign": {"agree": 3, "disagree": 0}, "on_each_pair's_order": {"agree": 3, "disagree": 0}, "mean_difference": -0.165, "mean_absolute_difference_as_percent_of_the_mean_size": 9.1, "mean_absolute_difference_in_changes_between_members_as_percent_of_their_mean_size": 17.0}, "one-shot HSE06 against r²SCAN+rVV10": {"on_each_member's_sign": {"agree": 3, "disagree": 0}, "on_each_pair's_order": {"agree": 3, "disagree": 0}, "mean_difference": -0.361, "mean_absolute_difference_as_percent_of_the_mean_size": 20.0, "mean_absolute_difference_in_changes_between_members_as_percent_of_their_mean_size": 23.9}, "HSE06 against r²SCAN+rVV10": {"on_each_member's_sign": {"agree": 3, "disagree": 0}, "on_each_pair's_order": {"agree": 3, "disagree": 0}, "mean_difference": -0.365, "mean_absolute_difference_as_percent_of_the_mean_size": 20.2, "mean_absolute_difference_in_changes_between_members_as_percent_of_their_mean_size": 26.1}}}, {"quantity": "the film's energy over the compound's usual crystal, in meV per cation", "methods_and_checks": ["Single points, in VASP unless another code is named, on r²SCAN+rVV10 structures that the learned potential PET-MAD searched, at 0 K with static nuclei. One-shot HSE06 is HSE06's energy and levels on r²SCAN+rVV10's orbitals, without self-consistency. r²SCAN+rVV10's bare surface energies, as means over Wulff shapes, against 17 measured on oxides, nearly all by calorimetry on powders: 28% off on average (our mark is 25%), and 7 are too large in size; the changes between them are 79% off (mark 50%), and 37 of 49 go the right way. This missed our marks. The measurements disagree too: monoclinic ZrO2 has 3.45 J/m² by its heat of solution (Radha et al., 2009), and 1.93 by that of adsorbing water (Drazin and Castro, 2015). r²SCAN+rVV10's shifts of the outer atoms, against 18 from diffraction on TiO2, Al2O3, MgO and ZnO: 64% off on average (our mark is 40%), and 12 are too large in size; 16 of 18 have the right sign. This missed our marks. A search with twice the effort, from another seed, found a lower form, by over 0.02 J/m², in 0 of 40 bare films that keep their phase. The largest gain was 0.00 J/m², or 0% of their mean surface energy. The records give the forms so found, but a film with no such start may have missed as much."], "members": [{"member": "HfO2", "r²SCAN+rVV10": 561.5, "r²SCAN": 491.3, "PBEsol": 452.1, "LDA": 507.9, "one-shot HSE06": 447.9, "HSE06": 446.1}, {"member": "ZrO2", "r²SCAN+rVV10": 514.6, "r²SCAN": 448.6, "PBEsol": 412.7, "LDA": 470.0, "one-shot HSE06": 412.7, "HSE06": 412.1}, {"member": "Hf0.5Zr0.5O2", "r²SCAN+rVV10": 538.1, "r²SCAN": 469.9, "PBEsol": 432.4, "LDA": 488.7, "one-shot HSE06": 430.2, "HSE06": 429.0}], "agreement": {"margin": 3.0, "all methods": {"on_each_member's_sign": {"agree": 3, "disagree": 0}, "on_each_pair's_order": {"agree": 3, "disagree": 0}}, "r²SCAN against r²SCAN+rVV10": {"on_each_member's_sign": {"agree": 3, "disagree": 0}, "on_each_pair's_order": {"agree": 3, "disagree": 0}, "mean_difference": -68.1, "mean_absolute_difference_as_percent_of_the_mean_size": 12.7, "mean_absolute_difference_in_changes_between_members_as_percent_of_their_mean_size": 9.0}, "PBEsol against r²SCAN+rVV10": {"on_each_member's_sign": {"agree": 3, "disagree": 0}, "on_each_pair's_order": {"agree": 3, "disagree": 0}, "mean_difference": -106.0, "mean_absolute_difference_as_percent_of_the_mean_size": 19.6, "mean_absolute_difference_in_changes_between_members_as_percent_of_their_mean_size": 16.0}, "LDA against r²SCAN+rVV10": {"on_each_member's_sign": {"agree": 3, "disagree": 0}, "on_each_pair's_order": {"agree": 3, "disagree": 0}, "mean_difference": -49.2, "mean_absolute_difference_as_percent_of_the_mean_size": 9.1, "mean_absolute_difference_in_changes_between_members_as_percent_of_their_mean_size": 19.2}, "one-shot HSE06 against r²SCAN+rVV10": {"on_each_member's_sign": {"agree": 3, "disagree": 0}, "on_each_pair's_order": {"agree": 3, "disagree": 0}, "mean_difference": -108.0, "mean_absolute_difference_as_percent_of_the_mean_size": 20.0, "mean_absolute_difference_in_changes_between_members_as_percent_of_their_mean_size": 24.9}, "HSE06 against r²SCAN+rVV10": {"on_each_member's_sign": {"agree": 3, "disagree": 0}, "on_each_pair's_order": {"agree": 3, "disagree": 0}, "mean_difference": -109.0, "mean_absolute_difference_as_percent_of_the_mean_size": 20.3, "mean_absolute_difference_in_changes_between_members_as_percent_of_their_mean_size": 27.5}}}, {"quantity": "the film's gap, in eV", "methods_and_checks": ["Single points, in VASP unless another code is named, on r²SCAN+rVV10 structures that the learned potential PET-MAD searched, at 0 K with static nuclei. One-shot HSE06 is HSE06's energy and levels on r²SCAN+rVV10's orbitals, without self-consistency. The crystals' ionisation energies in HSE06, one-shot or self-consistent, against 9 from photoemission on oxides and GaN: 7% off on average (our mark is 10%), and 3 are too large in size; the changes between them are 71% off (mark 50%), and 24 of 27 go the right way. This missed our marks. A search with twice the effort, from another seed, found a lower form, by over 0.02 J/m², in 0 of 40 bare films that keep their phase. The largest gain was 0.00 J/m², or 0% of their mean surface energy. The records give the forms so found, but a film with no such start may have missed as much. One-shot gaps are wider than self-consistent ones by 10% in TiO2, 32% in CeO2, and within 5% of them in our other compounds that had both."], "members": [{"member": "HfO2", "r²SCAN+rVV10": 4.31, "one-shot HSE06": 5.32, "HSE06": 5.19}, {"member": "ZrO2", "r²SCAN+rVV10": 4.19, "one-shot HSE06": 5.33, "HSE06": 5.18}, {"member": "Hf0.5Zr0.5O2", "r²SCAN+rVV10": 4.13, "one-shot HSE06": 5.23, "HSE06": 5.09}], "agreement": {"margin": 0.05, "all methods": {"on_each_member's_sign": {"agree": 3, "disagree": 0}, "on_each_pair's_order": {"agree": 2, "disagree": 0, "too_close_to_tell": 1}}, "one-shot HSE06 against r²SCAN+rVV10": {"on_each_member's_sign": {"agree": 3, "disagree": 0}, "on_each_pair's_order": {"agree": 2, "disagree": 0, "too_close_to_tell": 1}, "mean_difference": 1.08, "mean_absolute_difference_as_percent_of_the_mean_size": 25.7, "mean_absolute_difference_in_changes_between_members_as_percent_of_their_mean_size": 72.2}, "HSE06 against r²SCAN+rVV10": {"on_each_member's_sign": {"agree": 3, "disagree": 0}, "on_each_pair's_order": {"agree": 2, "disagree": 0, "too_close_to_tell": 1}, "mean_difference": 0.943, "mean_absolute_difference_as_percent_of_the_mean_size": 22.4, "mean_absolute_difference_in_changes_between_members_as_percent_of_their_mean_size": 61.1}}}, {"quantity": "the crystal's ionisation energy through the film's faces, as their mean, in eV", "methods_and_checks": ["Single points, in VASP unless another code is named, on r²SCAN+rVV10 structures that the learned potential PET-MAD searched, at 0 K with static nuclei. One-shot HSE06 is HSE06's energy and levels on r²SCAN+rVV10's orbitals, without self-consistency. The crystals' ionisation energies in HSE06, one-shot or self-consistent, against 9 from photoemission on oxides and GaN: 7% off on average (our mark is 10%), and 3 are too large in size; the changes between them are 71% off (mark 50%), and 24 of 27 go the right way. This missed our marks. A search with twice the effort, from another seed, found a lower form, by over 0.02 J/m², in 0 of 40 bare films that keep their phase. The largest gain was 0.00 J/m², or 0% of their mean surface energy. The records give the forms so found, but a film with no such start may have missed as much. One-shot gaps are wider than self-consistent ones by 10% in TiO2, 32% in CeO2, and within 5% of them in our other compounds that had both."], "members": [{"member": "HfO2", "r²SCAN+rVV10": 6.19, "one-shot HSE06": 6.93, "HSE06": 6.85}, {"member": "ZrO2", "r²SCAN+rVV10": 6.08, "one-shot HSE06": 6.81, "HSE06": 6.74}, {"member": "Hf0.5Zr0.5O2", "r²SCAN+rVV10": 6.13, "one-shot HSE06": 6.86, "HSE06": 6.79}], "agreement": {"margin": 0.05, "all methods": {"on_each_member's_sign": {"agree": 3, "disagree": 0}, "on_each_pair's_order": {"agree": 2, "disagree": 0, "too_close_to_tell": 1}}, "one-shot HSE06 against r²SCAN+rVV10": {"on_each_member's_sign": {"agree": 3, "disagree": 0}, "on_each_pair's_order": {"agree": 2, "disagree": 0, "too_close_to_tell": 1}, "mean_difference": 0.733, "mean_absolute_difference_as_percent_of_the_mean_size": 12.0, "mean_absolute_difference_in_changes_between_members_as_percent_of_their_mean_size": 9.1}, "HSE06 against r²SCAN+rVV10": {"on_each_member's_sign": {"agree": 3, "disagree": 0}, "on_each_pair's_order": {"agree": 2, "disagree": 0, "too_close_to_tell": 1}, "mean_difference": 0.66, "mean_absolute_difference_as_percent_of_the_mean_size": 10.8, "mean_absolute_difference_in_changes_between_members_as_percent_of_their_mean_size": 0.0}}}, {"quantity": "the mean surface stress, in N/m", "methods_and_checks": ["Single points, in VASP unless another code is named, on r²SCAN+rVV10 structures that the learned potential PET-MAD searched, at 0 K with static nuclei. One-shot HSE06 is HSE06's energy and levels on r²SCAN+rVV10's orbitals, without self-consistency. It hasn't been checked against measurements. A search with twice the effort, from another seed, found a lower form, by over 0.02 J/m², in 0 of 40 bare films that keep their phase. The largest gain was 0.00 J/m², or 0% of their mean surface energy. The records give the forms so found, but a film with no such start may have missed as much."], "members": [{"member": "HfO2", "r²SCAN+rVV10": -0.38}, {"member": "ZrO2", "r²SCAN+rVV10": -0.54}, {"member": "Hf0.5Zr0.5O2", "r²SCAN+rVV10": -0.49}]}]}